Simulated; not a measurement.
{"formula": "La3Ni2Pd2Si4", "space_group": "Immm", "property": "Bader charges", "method": {"name": "r²SCAN, with Bader's analysis of the density", "program": "our DFT code", "known_error": "In our tests on over 100 crystals, our DFT code's and VASP's mean charges of an element differed by 0.01 e in the median, and by about 0.3 e at most, in perchlorates, where our DFT code's match a calculation with all the electrons."}, "notes": ["Sites are numbered by element in the order of the structure's list, and are given only where an element's atoms differ by 0.05 e or more.", "A Bader charge is not an oxidation state: in a salt it's usually smaller, and in an alloy it also counts how the atoms share the space.", "Our own script averages the atoms' charges, and gives any maximum of the density on a bond between two like atoms of a non-metal or metalloid to those atoms.", "Electrons between the atoms, as in an electride, count as an atom's unless the density has a maximum there."], "values": {"mean_charges_e": {"La": 1.53, "Ni": -0.75, "Pd": -0.76, "Si": -0.39}, "charges_of_unlike_sites_e": {"Si1": -0.8, "Si2": 0.02}, "mean_basin_volumes_Å3": {"La": 21.5, "Ni": 18.2, "Pd": 19.0, "Si": 18.9}}, "structure": {"cell": {"a": 4.154, "b": 4.313, "c": 23.931}, "sites": [["La", "2a", 0, 0, 0], ["La", "4j", 0.5, 0, 0.145], ["Ni", "4j", 0.5, 0, 0.4026], ["Pd", "4i", 0, 0, 0.2481], ["Si", "4i", 0, 0, 0.4487], ["Si", "4j", 0.5, 0, 0.306]], "relaxed_in": "r²SCAN", "starting_structure": "a calculated one from the Open Quantum Materials Database"}, "ground_state": {"method": "r²SCAN", "program": "our DFT code", "energy_above_hull_meV_per_atom": 48, "magnetic_order": "none"}, "run_times": {"this_property": ["Our DFT code, r²SCAN single point with Bader charges (11 atoms, 480 k-points): 17 s on 16 vCPUs (AMD EPYC)."]}}